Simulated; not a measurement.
{"formula": "Sc2O2S", "space_group": "P6_3/mmc", "property": "doping limits", "method": {"name": "r²SCAN supercells of the charged native defects, at one k-point, corrected for their size, and set against HSE06's band edges", "program": "VASP 6.6.1, with our DFT code for the band edges and the permittivity, and pydefect 0.10.1 for the correction", "known_error": "Where two crystals' limits differed by 0.75 eV or more, the one with the lower value had reached the higher measured carrier density in 26 of 26 p-type pairs, mostly against three oxides, and 36 of 47 n-type ones, and in wide gaps the limits can be too hopeful by 0.7 eV or more."}, "notes": ["The limits are from vacancies of Sc, O and S; interstitial Sc, O and S; the antisites O on Sc, S on Sc, Sc on O and Sc on S. Net charges are in brackets, with any spin. With its electrons paired, each is taken at its usual charges, or, if it has none, at growing charges of both signs, up to one that is too great for it, and beyond 4 only as far as its ions' full charges lead. Unpaired electrons are tried where one of those states has a level for them. A listed state needn't be the defect's stable one anywhere in the gap, and at a high charge may include carriers that the host traps beside it. The supercell has 90 atoms, and its images lie 10.6 Å apart. There, at one mean-value k-point, away from Γ, VASP relaxed 73 defect structures with PBEsol, and then, with r²SCAN, each defect's best at each charge that it held. A relaxation stops, often at its first step in the second functional, once it is predicted to gain under 4 meV more in the first or 8 meV in the second, and that gain is counted. One that runs out of steps may have up to 50 meV left. The size correction (after Kumagai and Oba) uses a static permittivity of 15.2 to 19.6 by axis.", "A limit is the Fermi level at which the first of these native defects costs nothing, and says nothing of whether a dopant dissolves or is shallow.", "The remaining notes are on the crystal's structure and ground state.", "The gap in r²SCAN is typically 20 to 30% too narrow, by our tests."], "caution": "Some of these results are doubtful; see the notes after them.", "structure": {"cell": {"a": 3.528, "c": 12.543}, "sites": [["Sc", "4f", "1/3", "2/3", 0.1065], ["O", "4f", "1/3", "2/3", 0.5652], ["S", "2b", 0, 0, 0.25]], "relaxed_in": "r²SCAN", "starting_structure": "a measured one from the Crystallography Open Database"}, "values": {"host_band_gap_eV": 3.18, "p_type_limit_above_valence_band_eV": -0.02, "n_type_limit_below_conduction_band_eV": -0.51, "growth_for_these_limits": "the best for each doping"}, "ground_state": {"method": "r²SCAN", "program": "our DFT code", "energy_above_hull_meV_per_atom": 0, "magnetic_order": "none"}, "notes_on_the_results": {"notes": ["Aligned by the mean electrostatic potential, HSE06's valence-band top lies 0.35 eV below r²SCAN's, and its conduction-band bottom 0.47 eV above r²SCAN's, whose gap is 2.36 eV with the supercell's settings. The chemical potentials are bounded by the crystal's competing phases, calculated in our DFT code with r²SCAN at 0 K, and by O₂ at 1000 K and 1 bar, with free energies from CODATA and the NIST-JANAF tables. Any lower form of its own formula is ignored.", "p-type limit: −0.02 eV, counted from the valence-band top into the gap, and so inside the band. Only with the Fermi level there would the O vacancy (2+) cost nothing. In a gap this wide, the error in that edge leaves it open whether p-type doping is hindered. This is in the growth that favours p-type doping most, with chemical potentials, counted from the elements at 0 K, of −5.75 eV for Sc, −2.60 eV for O and 0.00 eV for S, in equilibrium with elemental S and solid Sc₂O₃ from the Materials Project.", "In that growth, with the Fermi level at the valence-band top, the formation energies, in the order in which the donors would pin it, are 0.03 eV for the O vacancy (2+), 0.34 eV for the S vacancy (2+), 5.12 eV for Sc on S (5+), 3.25 eV for interstitial Sc (3+), 6.14 eV for Sc on O (5+), 5.47 eV for Sc on S (4+, spin 1/2), 1.56 eV for the O vacancy (+, spin 1/2), 6.28 eV for Sc on O (4+, spin 1/2), 2.00 eV for the S vacancy (+, spin 1/2), 6.64 eV for Sc on S (3+), 6.99 eV for Sc on O (3+), 5.22 eV for interstitial Sc (2+, spin 1/2), 3.21 eV for S on Sc (+), 8.28 eV for Sc on S (2+, spin 1/2), 8.85 eV for Sc on O (2+, spin 1/2), 10.00 eV for O on Sc (+), 10.64 eV for Sc on S (+) and 10.98 eV for Sc on O (+, spin 1). Around the O vacancy (2+), its 4 nearest Sc (at first 2.10 to 2.15 Å away) move about 0.2 Å outwards.", "n-type limit: −0.51 eV, counted from the conduction-band bottom into the gap, and so inside the band. Only with the Fermi level there would the Sc vacancy (3−) cost nothing. In a gap this wide, the error in that edge leaves it open whether n-type doping is hindered. This is in the growth that favours n-type doping most, with chemical potentials, counted from the elements at 0 K, of −1.36 eV for Sc, −5.53 eV for O and −2.93 eV for S, in equilibrium with solid Sc₂O₃ from the Materials Project and solid Sc₅S₆ from Alexandria. The limit depends on how stable solid Sc₅S₆ really is, for which only a predicted structure was used.", "In that growth, with the Fermi level at the conduction-band bottom, the formation energies, in the order in which the acceptors would pin it, are 1.52 eV for the Sc vacancy (3−), 1.58 eV for interstitial O (2−), 3.96 eV for O on Sc (5−), 6.33 eV for S on Sc (5−), 6.52 eV for O on Sc (4−, spin 1/2), 6.58 eV for S on Sc (4−, spin 1/2), 4.27 eV for the Sc vacancy (2−, spin 1/2), 7.02 eV for S on Sc (3−), 7.08 eV for O on Sc (3−), 5.45 eV for interstitial S (2−), 8.55 eV for S on Sc (2−, spin 1/2), 8.93 eV for O on Sc (2−, spin 1/2), 6.28 eV for Sc on O (−), 7.56 eV for interstitial S (−, spin 1/2), 9.32 eV for S on Sc (−) and 11.34 eV for O on Sc (−). Around the Sc vacancy (3−), its 4 nearest O (at first 2.10 to 2.15 Å away) move about 0.25 Å outwards.", "HSE06 often falls short in a gap this wide. DD-RSH-CAM, a hybrid whose exact exchange follows the crystal's screening in r²SCAN, puts the band edges 3.8 eV apart, by our DFT code and without spin–orbit coupling. In oxides that is often 0.5 eV or more too wide. With its edges in place of HSE06's, the same defects would give a p-type limit of 0.15 eV and an n-type limit of −0.05 eV. In our tests on four oxides and nitrides, published n-type limits lay within about 0.2 eV of DD-RSH-CAM's, and three p-type ones between the two hybrids'.", "O on Sc (3+), O on Sc (2+), S on Sc (3+) and S on Sc (2+) are left out, since each doesn't hold that charge here, and takes electrons from the valence band or from distant atoms. The S vacancy (2−), the S vacancy (−), Sc on O (3−), Sc on O (2−) and Sc on S (−) are left out, since each doesn't hold that charge here, and gives electrons to the conduction band or to distant atoms. Whether a defect holds a charge was tested only in PBEsol or r²SCAN, so a state that is left out might be held with the Fermi level between r²SCAN's band edge and HSE06's. Both limits lie beyond r²SCAN's own band edges, so such a state could pin the Fermi level sooner. A hole or an electron in a wide orbital that is made of a band's own states is taken to move with that band's edge from r²SCAN to HSE06. The formation energies above include that change, which is 0.70 eV for O on Sc (+), 0.35 eV for the Sc vacancy (2−, spin 1/2) and 0.35 eV for O on Sc (4−, spin 1/2)."]}, "run_times": {"this_property": ["Our DFT code, r²SCAN single point (10 atoms, 98 k-points): 7 s on 4 vCPUs (AMD EPYC).", "Our DFT code, HSE06 single point with band energies (10 atoms, 98 k-points, bands at 1 k-point): 37 s on 16 vCPUs (AMD EPYC).", "Our DFT code, r²SCAN single point with band energies (10 atoms, 192 k-points, bands at 4 k-points): 7 s on 4 vCPUs (AMD EPYC).", "Our DFT code, r²SCAN DFPT Γ-point phonons, permittivity and Born charges with their ground state (10 atoms, 98 k-points, further k-points of its own for the field's response): 21 s on 16 vCPUs (AMD EPYC).", "pydefect, finite-size charge corrections, 110 runs: 2 to 4 s each on 4 vCPUs, summing to 3.9 min.", "Our DFT code, r²SCAN DFPT permittivity and Born charges with their ground state (10 atoms, 98 k-points, further k-points of its own for the field's response): 33 s on 4 vCPUs (AMD EPYC).", "Our DFT code, RPA@r²SCAN dielectric matrix at one q-point with its ground state (10 atoms, 9 k-points, 1,214 empty bands, 150 eV screening cutoff): 13 s on 16 vCPUs (AMD EPYC).", "Our DFT code, DD-RSH-CAM single point (10 atoms, 98 k-points): 21 s on 16 vCPUs (AMD EPYC).", "Our DFT code, DD-RSH-CAM's screened stand-in single point with band energies (10 atoms, 98 k-points, bands at 1 k-point): 34 s on 16 vCPUs (AMD EPYC).", "Its runs, timed or not, include those on the perfect crystal, and any on an element, but not those behind its hull of competing phases."]}}